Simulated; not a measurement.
{"material": "amorphous Y₀.₈Sr₀.₂O₁.₂N₀.₁₃ on SiGe₃", "family": "amorphous insulators on silicon, germanium and other cubic channels", "design": {"channel": "SiGe3", "host": "Y", "guest": "Sr", "share": 0.2, "nitrogen": 0.1}, "what": "one periodic stack of amorphous Y₀.₈Sr₀.₂O₁.₂N₀.₁₃ and SiGe₃(001), with two interfaces", "formula": "Sr10Y40Ge64N8O74Si24", "method": "A stack is periodic, with two abrupt interfaces on SiGe₃(001), and has no native oxide, interlayer, hydrogen or fixed charge. The insulator has just enough extra anions to take the electrons of the faces' cut bonds. The channel is an unstrained, ordered cell of eight atoms, and not a random alloy. The insulator was melted and quenched between the faces by the learned potential PET-MAD, with every mass set to 25 u, under restraints that keep the channel whole, its back bonds free of anions, the anions apart and the film unpolarised. Then r²SCAN relaxed it for up to about eight steps at one k-point, with the channel's inner planes held, and lined up the two sides by the potentials at their atoms. The insulator's edges are medians over 6 cells of the glass alone, which PET-MAD quenched and r²SCAN relaxed. They are from PBE0 with 1/ε∞ of exact exchange, in one snapshot of PET-MAD's zero-point and 300 K vibrations. The channel's edges are HSE06's at r²SCAN's lattice, with the valence edge raised as spin–orbit coupling raises r²SCAN's. The code is our DFT code, but for the channel's lattice and spin–orbit shift and the glass's ε∞, which are VASP's.", "check_against_measurements": {"summary": "This method failed its check, against internal photoemission from one group on 12 channels and photoemission from seven groups on silicon. Between channels, a change in the insulator's conduction edge over the channel's valence edge was 0.68 eV off (root mean square), where 0.5 was allowed and predicting no change gives 0.70. A change of insulator was 0.69 eV off for electrons, against 0.64, and 0.87 for holes, against 0.92. Without silica, both were about twice as far off as predicting no change. Against internal photoemission, the conduction edges of insulators other than silica lay 0.5 eV too low on silicon, on average, and 0.5 eV too high on germanium. Barriers for holes were 0.7 eV too high on average, and Al₂O₃'s and HfO₂'s on silicon 0.9 to 2.3 eV too high. Nine of the alloy channels weren't compared, SiGe among them. The channel's gap, which the barrier for electrons subtracts, is unchecked, as are the density, the permittivity and the bonds.", "properties": {}}, "caveats": ["The potential feels no long-range field, and it sets where the ions near the interface end up, and so the interface's dipole. Melting eight pairs again in r²SCAN moved their mean barriers by up to 0.7 eV, and the standard errors leave that out.", "A stack has a gap if r²SCAN gives it over 0.3 eV at its one k-point. The others are averaged in, and the mean is unsound if they are the majority.", "By our own rule, a cell is partly crystallised if its cations' strongest Bragg peak is over half a perfect crystal's. Glassy ones have 0.15 to 0.4 of it, and some lie between.", "The hybrid's gaps of these glasses can miss those of real films by about 2 eV either way. Silica's is 9.9 eV against a measured 8.9 (Afanas'ev and Stesmans, 2000)."], "this_stack": {"electron_barrier_ev": 1.989, "hole_barrier_ev": 1.374, "r2scan_gap_at_one_k_point_ev": 1.111}, "mean_of_all_stacks": {"electron_barrier_ev": 1.843, "hole_barrier_ev": 1.515, "percent_with_a_gap": 50.0}, "partly_crystallised": false, "strongest_bragg_peak_of_the_cations": 0.185, "mean_atom_of_the_channel_faces": {"bonds_to_insulator_anions": 2.0, "bonds_to_insulator_cations": 0.0, "bonds_along_the_face": 0.0, "share_with_under_four_bonds": 0.0}, "largest_force_left_ev_angstrom": 0.114, "quench_ps": 13.8, "structure_from_learned_potential": {"lattice_angstrom": [[11.229, 0.0, 0.0], [0.0, 11.229, 0.0], [0.0, 0.0, 33.001]], "sites_fractional": [["Ge", 0.0195, 0.0321, 0.4223], ["Ge", 0.2454, 0.248, 0.4237], ["Ge", 0.9728, 0.4647, 0.4282], ["Ge", 0.2541, 0.7798, 0.4253], ["Ge", 0.4905, 0.9645, 0.4225], ["Ge", 0.7544, 0.2613, 0.423], ["Ge", 0.5184, 0.5472, 0.4311], ["Ge", 0.7472, 0.756, 0.4223], ["Ge", 0.3862, 0.1268, 0.3844], ["Ge", 0.3655, 0.6266, 0.3839], ["Ge", 0.8702, 0.1302, 0.3799], ["Ge", 0.874, 0.6181, 0.385], ["Si", 0.1226, 0.3766, 0.3823], ["Si", 0.1226, 0.8853, 0.3808], ["Si", 0.6223, 0.3925, 0.3866], ["Si", 0.63, 0.8759, 0.3769], ["Si", 0.2541, 0.0043, 0.3412], ["Si", 0.2467, 0.4991, 0.3414], ["Si", 0.7508, 0.0015, 0.3389], ["Si", 0.7483, 0.5005, 0.3416], ["Ge", 0.0023, 0.253, 0.3394], ["Ge", 0.0002, 0.7496, 0.3422], ["Ge", 0.5061, 0.2589, 0.3427], ["Ge", 0.4979, 0.7481, 0.3398], ["Ge", 0.1264, 0.1236, 0.2977], ["Ge", 0.3736, 0.3764, 0.2977], ["Ge", 0.1264, 0.6236, 0.2977], ["Ge", 0.3736, 0.8764, 0.2977], ["Ge", 0.6264, 0.1236, 0.2977], ["Ge", 0.8736, 0.3764, 0.2977], ["Ge", 0.6264, 0.6236, 0.2977], ["Ge", 0.8736, 0.8764, 0.2977], ["Ge", 0.0014, 0.9986, 0.2542], ["Ge", 0.2486, 0.2514, 0.2542], ["Ge", 0.0014, 0.4986, 0.2542], ["Ge", 0.2486, 0.7514, 0.2542], ["Ge", 0.5014, 0.9986, 0.2542], ["Ge", 0.7486, 0.2514, 0.2542], ["Ge", 0.5014, 0.4986, 0.2542], ["Ge", 0.7486, 0.7514, 0.2542], ["Ge", 0.3736, 0.1236, 0.2117], ["Ge", 0.3736, 0.6236, 0.2117], ["Ge", 0.8736, 0.1236, 0.2117], ["Ge", 0.8736, 0.6236, 0.2117], ["Si", 0.1264, 0.3764, 0.2117], ["Si", 0.1264, 0.8764, 0.2117], ["Si", 0.6264, 0.3764, 0.2117], ["Si", 0.6264, 0.8764, 0.2117], ["Si", 0.2486, 0.9986, 0.1701], ["Si", 0.2486, 0.4986, 0.1701], ["Si", 0.7486, 0.9986, 0.1701], ["Si", 0.7486, 0.4986, 0.1701], ["Ge", 0.0014, 0.2514, 0.1701], ["Ge", 0.0014, 0.7514, 0.1701], ["Ge", 0.5014, 0.2514, 0.1701], ["Ge", 0.5014, 0.7514, 0.1701], ["Ge", 0.1264, 0.1236, 0.1276], ["Ge", 0.3736, 0.3764, 0.1276], ["Ge", 0.1264, 0.6236, 0.1276], ["Ge", 0.3736, 0.8764, 0.1276], ["Ge", 0.6264, 0.1236, 0.1276], ["Ge", 0.8736, 0.3764, 0.1276], ["Ge", 0.6264, 0.6236, 0.1276], ["Ge", 0.8736, 0.8764, 0.1276], ["Ge", 0.0015, 0.9977, 0.0859], ["Ge", 0.2525, 0.2482, 0.0842], ["Ge", 0.006, 0.4957, 0.0811], ["Ge", 0.253, 0.7477, 0.0823], ["Ge", 0.5058, 0.9975, 0.082], ["Ge", 0.7496, 0.2522, 0.0831], ["Ge", 0.5001, 0.5026, 0.0811], ["Ge", 0.7535, 0.7495, 0.0846], ["Ge", 0.3739, 0.1222, 0.0399], ["Ge", 0.3701, 0.623, 0.0336], ["Ge", 0.8692, 0.1131, 0.0437], ["Ge", 0.8823, 0.6327, 0.0404], ["Si", 0.1322, 0.3637, 0.0391], ["Si", 0.133, 0.8832, 0.0447], ["Si", 0.6374, 0.3865, 0.0396], ["Si", 0.6456, 0.8808, 0.0409], ["Si", 0.2325, 0.0098, 0.9991], ["Si", 0.2685, 0.4615, 0.9935], ["Si", 0.7805, 0.983, 0.9935], ["Si", 0.7497, 0.5259, 0.9971], ["Ge", 0.016, 0.208, 0.0013], ["Ge", 0.9955, 0.785, 0.0007], ["Ge", 0.4908, 0.2731, 0.0011], ["Ge", 0.5361, 0.7455, 0.998], ["O", 0.8732, 0.3468, 0.4462], ["Sr", 0.5469, 0.4026, 0.6687], ["Y", 0.9686, 0.7463, 0.62], ["O", 0.55, 0.2176, 0.9544], ["O", 0.4395, 0.4366, 0.8681], ["Y", 0.1296, 0.5113, 0.6009], ["O", 0.3839, 0.8141, 0.5432], ["Y", 0.9392, 0.0417, 0.9209], ["O", 0.0206, 0.4937, 0.4777], ["O", 0.8906, 0.6058, 0.8731], ["O", 0.3454, 0.105, 0.5103], ["O", 0.0678, 0.7149, 0.958], ["O", 0.0995, 0.1102, 0.8816], ["O", 0.9862, 0.3834, 0.5823], ["O", 0.8252, 0.4754, 0.959], ["O", 0.0042, 0.7513, 0.8103], ["Y", 0.4908, 0.259, 0.8874], ["Y", 0.5508, 0.6099, 0.7622], ["O", 0.0162, 0.1404, 0.7973], ["Sr", 0.7558, 0.785, 0.9269], ["O", 0.8561, 0.9066, 0.7812], ["Y", 0.2811, 0.2787, 0.6523], ["Y", 0.5009, 0.7736, 0.4948], ["O", 0.6121, 0.4454, 0.7982], ["O", 0.0907, 0.3942, 0.8834], ["N", 0.1298, 0.1015, 0.9785], ["O", 0.7788, 0.7269, 0.61], ["Sr", 0.2347, 0.5305, 0.4782], ["O", 0.6447, 0.6188, 0.9776], ["Y", 0.2125, 0.9848, 0.4881], ["O", 0.8102, 0.8087, 0.4672], ["O", 0.4219, 0.7197, 0.7958], ["O", 0.184, 0.2873, 0.7078], ["O", 0.9812, 0.5636, 0.6446], ["Y", 0.0446, 0.566, 0.8212], ["Sr", 0.2011, 0.1367, 0.7558], ["O", 0.284, 0.479, 0.6462], ["O", 0.1036, 0.8865, 0.7376], ["Y", 0.8146, 0.0125, 0.6707], ["O", 0.9933, 0.9979, 0.4734], ["O", 0.0138, 0.6759, 0.5593], ["O", 0.4578, 0.2012, 0.6603], ["Y", 0.9601, 0.7573, 0.7437], ["O", 0.654, 0.3823, 0.899], ["O", 0.8495, 0.1789, 0.5415], ["O", 0.9007, 0.4161, 0.8184], ["Y", 0.7335, 0.484, 0.8485], ["N", 0.3659, 0.882, 0.4445], ["O", 0.2467, 0.4913, 0.5474], ["Y", 0.1963, 0.7572, 0.5493], ["O", 0.8776, 0.92, 0.8705], ["O", 0.234, 0.4845, 0.8121], ["O", 0.784, 0.5097, 0.5271], ["O", 0.6656, 0.0261, 0.7172], ["Y", 0.985, 0.2593, 0.8461], ["O", 0.1918, 0.716, 0.6154], ["Sr", 0.0249, 0.1028, 0.5889], ["O", 0.3317, 0.9839, 0.7203], ["O", 0.5731, 0.9624, 0.469], ["Y", 0.76, 0.2596, 0.9384], ["O", 0.641, 0.7266, 0.5352], ["Y", 0.0234, 0.9534, 0.8152], ["Y", 0.3664, 0.6804, 0.6477], ["Y", 0.1955, 0.8929, 0.6749], ["O", 0.3094, 0.9292, 0.9672], ["O", 0.7431, 0.4844, 0.686], ["O", 0.693, 0.3662, 0.608], ["Y", 0.6712, 0.8696, 0.5813], ["Y", 0.8387, 0.697, 0.5256], ["O", 0.3784, 0.2153, 0.8231], ["Y", 0.4932, 0.7832, 0.8526], ["O", 0.1972, 0.4699, 0.9504], ["O", 0.5726, 0.7391, 0.7132], ["O", 0.6167, 0.6734, 0.4391], ["O", 0.017, 0.9311, 0.6442], ["Y", 0.7009, 0.1763, 0.5916], ["O", 0.1601, 0.9441, 0.5487], ["Y", 0.6888, 0.8636, 0.7491], ["Y", 0.2906, 0.8365, 0.7613], ["Y", 0.0057, 0.5494, 0.923], ["O", 0.1396, 0.6498, 0.8828], ["O", 0.4562, 0.5662, 0.48], ["N", 0.8947, 0.892, 0.976], ["Y", 0.535, 0.1456, 0.5007], ["O", 0.266, 0.724, 0.7038], ["Y", 0.2624, 0.5041, 0.8782], ["Sr", 0.3553, 0.0106, 0.5801], ["O", 0.8345, 0.1863, 0.8805], ["Sr", 0.2081, 0.5029, 0.7217], ["O", 0.0191, 0.5711, 0.7534], ["O", 0.5385, 0.6024, 0.6329], ["Sr", 0.7179, 0.0554, 0.8366], ["N", 0.6608, 0.0071, 0.6306], ["O", 0.2224, 0.9601, 0.8092], ["O", 0.3798, 0.6498, 0.9054], ["Y", 0.8639, 0.3936, 0.6356], ["O", 0.3592, 0.8984, 0.8864], ["N", 0.7265, 0.0416, 0.9499], ["Y", 0.2964, 0.0645, 0.8587], ["O", 0.8217, 0.8108, 0.6972], ["O", 0.5437, 0.8151, 0.949], ["O", 0.504, 0.2881, 0.5445], ["Sr", 0.8365, 0.4594, 0.7504], ["Y", 0.3091, 0.2961, 0.5407], ["O", 0.392, 0.3895, 0.9798], ["O", 0.5409, 0.0714, 0.8784], ["Y", 0.9038, 0.3707, 0.523], ["Y", 0.6991, 0.6672, 0.6667], ["O", 0.8574, 0.1868, 0.6385], ["Y", 0.8078, 0.0157, 0.5027], ["O", 0.6326, 0.0418, 0.5434], ["N", 0.6413, 0.6575, 0.8728], ["O", 0.2864, 0.3221, 0.4682], ["Y", 0.5433, 0.5525, 0.9162], ["O", 0.1486, 0.1248, 0.4387], ["O", 0.6348, 0.8679, 0.8167], ["O", 0.7002, 0.1795, 0.4638], ["O", 0.3745, 0.8914, 0.6426], ["O", 0.8412, 0.8924, 0.5504], ["Y", 0.4115, 0.3934, 0.8], ["Y", 0.5021, 0.0212, 0.6776], ["Y", 0.8083, 0.7615, 0.8315], ["Y", 0.4993, 0.0106, 0.9382], ["N", 0.957, 0.2418, 0.9508], ["O", 0.3326, 0.1803, 0.9134], ["O", 0.7582, 0.6602, 0.775], ["O", 0.4324, 0.4725, 0.7378], ["Y", 0.2477, 0.7754, 0.9223], ["Sr", 0.5922, 0.505, 0.56], ["O", 0.1924, 0.7546, 0.4758], ["Y", 0.1571, 0.2492, 0.929], ["N", 0.227, 0.2046, 0.5933]]}, "structure_after_r2scan": {"lattice_angstrom": [[11.229, 0.0, 0.0], [0.0, 11.229, 0.0], [0.0, 0.0, 33.001]], "sites_fractional": [["Ge", 0.013, 0.0285, 0.4228], ["Ge", 0.2374, 0.2424, 0.4245], ["Ge", 0.9688, 0.461, 0.4289], ["Ge", 0.2518, 0.7771, 0.4252], ["Ge", 0.4871, 0.9604, 0.4229], ["Ge", 0.7499, 0.2581, 0.4232], ["Ge", 0.5125, 0.5439, 0.4294], ["Ge", 0.7411, 0.7504, 0.422], ["Ge", 0.3834, 0.1259, 0.3861], ["Ge", 0.3617, 0.6255, 0.3831], ["Ge", 0.8652, 0.1271, 0.3803], ["Ge", 0.8717, 0.6157, 0.3856], ["Si", 0.1194, 0.3732, 0.3828], ["Si", 0.1201, 0.8836, 0.3814], ["Si", 0.6212, 0.3897, 0.3865], ["Si", 0.6271, 0.8743, 0.3775], ["Si", 0.2526, 0.0027, 0.3415], ["Si", 0.2439, 0.4963, 0.3409], ["Si", 0.7481, 0.9988, 0.3385], ["Si", 0.7476, 0.4994, 0.3412], ["Ge", 0.9991, 0.2502, 0.3394], ["Ge", 0.999, 0.7481, 0.3421], ["Ge", 0.5032, 0.2562, 0.3426], ["Ge", 0.497, 0.7468, 0.3395], ["Ge", 0.1264, 0.1236, 0.2977], ["Ge", 0.3736, 0.3764, 0.2977], ["Ge", 0.1264, 0.6236, 0.2977], ["Ge", 0.3736, 0.8764, 0.2977], ["Ge", 0.6264, 0.1236, 0.2977], ["Ge", 0.8736, 0.3764, 0.2977], ["Ge", 0.6264, 0.6236, 0.2977], ["Ge", 0.8736, 0.8764, 0.2977], ["Ge", 0.0014, 0.9986, 0.2542], ["Ge", 0.2486, 0.2514, 0.2542], ["Ge", 0.0014, 0.4986, 0.2542], ["Ge", 0.2486, 0.7514, 0.2542], ["Ge", 0.5014, 0.9986, 0.2542], ["Ge", 0.7486, 0.2514, 0.2542], ["Ge", 0.5014, 0.4986, 0.2542], ["Ge", 0.7486, 0.7514, 0.2542], ["Ge", 0.3736, 0.1236, 0.2117], ["Ge", 0.3736, 0.6236, 0.2117], ["Ge", 0.8736, 0.1236, 0.2117], ["Ge", 0.8736, 0.6236, 0.2117], ["Si", 0.1264, 0.3764, 0.2117], ["Si", 0.1264, 0.8764, 0.2117], ["Si", 0.6264, 0.3764, 0.2117], ["Si", 0.6264, 0.8764, 0.2117], ["Si", 0.2486, 0.9986, 0.1701], ["Si", 0.2486, 0.4986, 0.1701], ["Si", 0.7486, 0.9986, 0.1701], ["Si", 0.7486, 0.4986, 0.1701], ["Ge", 0.0014, 0.2514, 0.1701], ["Ge", 0.0014, 0.7514, 0.1701], ["Ge", 0.5014, 0.2514, 0.1701], ["Ge", 0.5014, 0.7514, 0.1701], ["Ge", 0.1264, 0.1236, 0.1276], ["Ge", 0.3736, 0.3764, 0.1276], ["Ge", 0.1264, 0.6236, 0.1276], ["Ge", 0.3736, 0.8764, 0.1276], ["Ge", 0.6264, 0.1236, 0.1276], ["Ge", 0.8736, 0.3764, 0.1276], ["Ge", 0.6264, 0.6236, 0.1276], ["Ge", 0.8736, 0.8764, 0.1276], ["Ge", 0.0008, 0.9979, 0.0868], ["Ge", 0.2519, 0.2473, 0.0841], ["Ge", 0.0044, 0.4957, 0.0822], ["Ge", 0.2527, 0.7469, 0.0828], ["Ge", 0.5045, 0.9975, 0.0824], ["Ge", 0.748, 0.2526, 0.0835], ["Ge", 0.4977, 0.5026, 0.0812], ["Ge", 0.7523, 0.7501, 0.0853], ["Ge", 0.3689, 0.116, 0.0393], ["Ge", 0.3654, 0.6205, 0.0329], ["Ge", 0.8703, 0.1149, 0.0447], ["Ge", 0.8771, 0.6283, 0.0414], ["Si", 0.1274, 0.3631, 0.0401], ["Si", 0.1266, 0.8777, 0.0458], ["Si", 0.6319, 0.3831, 0.0395], ["Si", 0.645, 0.8819, 0.0415], ["Si", 0.219, 0.006, 0.9999], ["Si", 0.2635, 0.4559, 0.9937], ["Si", 0.7863, 0.9821, 0.9956], ["Si", 0.7403, 0.5263, 0.9981], ["Ge", 0.0122, 0.2133, 0.0009], ["Ge", 0.9918, 0.7758, 0.0015], ["Ge", 0.4873, 0.2658, 0.0011], ["Ge", 0.5311, 0.745, 0.0005], ["O", 0.87, 0.3419, 0.4461], ["Sr", 0.5396, 0.3897, 0.6679], ["Y", 0.9573, 0.7368, 0.6194], ["O", 0.543, 0.2102, 0.9545], ["O", 0.428, 0.4246, 0.8703], ["Y", 0.1171, 0.5009, 0.6003], ["O", 0.3756, 0.8038, 0.5426], ["Y", 0.9331, 0.0382, 0.9222], ["O", 0.0129, 0.4901, 0.4788], ["O", 0.8845, 0.5919, 0.8721], ["O", 0.3368, 0.0976, 0.5105], ["O", 0.062, 0.7019, 0.9596], ["O", 0.0943, 0.1042, 0.8802], ["O", 0.9752, 0.3731, 0.5817], ["O", 0.8122, 0.4788, 0.9589], ["O", 0.9983, 0.7441, 0.8113], ["Y", 0.4883, 0.2464, 0.8864], ["Y", 0.5367, 0.5989, 0.7628], ["O", 0.9928, 0.1252, 0.7973], ["Sr", 0.7412, 0.7876, 0.9294], ["O", 0.8474, 0.8937, 0.7828], ["Y", 0.2713, 0.2684, 0.6523], ["Y", 0.4931, 0.7648, 0.4942], ["O", 0.5926, 0.4357, 0.7999], ["O", 0.0851, 0.3863, 0.8823], ["N", 0.1209, 0.1021, 0.9791], ["O", 0.7676, 0.7197, 0.6103], ["Sr", 0.2281, 0.5236, 0.4782], ["O", 0.6344, 0.6191, 0.9794], ["Y", 0.205, 0.9769, 0.4881], ["O", 0.8009, 0.8012, 0.4677], ["O", 0.413, 0.716, 0.7961], ["O", 0.166, 0.2754, 0.706], ["O", 0.9693, 0.5533, 0.6439], ["Y", 0.0356, 0.5571, 0.8214], ["Sr", 0.1559, 0.1056, 0.7473], ["O", 0.2718, 0.4693, 0.646], ["O", 0.0952, 0.8791, 0.7338], ["Y", 0.8028, 0.9994, 0.6706], ["O", 0.9818, 0.9924, 0.4733], ["O", 0.005, 0.6666, 0.5594], ["O", 0.4467, 0.1887, 0.6607], ["Y", 0.9537, 0.7526, 0.7446], ["O", 0.6486, 0.3749, 0.8976], ["O", 0.8391, 0.1687, 0.5416], ["O", 0.8907, 0.405, 0.8173], ["Y", 0.724, 0.4787, 0.8465], ["N", 0.3632, 0.8784, 0.4454], ["O", 0.2386, 0.4865, 0.5477], ["Y", 0.1881, 0.7475, 0.5495], ["O", 0.8715, 0.9113, 0.8728], ["O", 0.2261, 0.4772, 0.8125], ["O", 0.7748, 0.5001, 0.5275], ["O", 0.6544, 0.0118, 0.7175], ["Y", 0.9764, 0.2511, 0.8451], ["O", 0.1804, 0.7108, 0.6164], ["Sr", 0.0149, 0.0933, 0.5888], ["O", 0.3202, 0.971, 0.7178], ["O", 0.5725, 0.9586, 0.469], ["Y", 0.7573, 0.2565, 0.9381], ["O", 0.6311, 0.7159, 0.5348], ["Y", 0.0106, 0.9429, 0.8194], ["Y", 0.3577, 0.6655, 0.6474], ["Y", 0.188, 0.8743, 0.6713], ["O", 0.287, 0.922, 0.9669], ["O", 0.7333, 0.4735, 0.6855], ["O", 0.6824, 0.3549, 0.6077], ["Y", 0.6578, 0.8599, 0.5808], ["Y", 0.8288, 0.6878, 0.5254], ["O", 0.3813, 0.2056, 0.8265], ["Y", 0.485, 0.7773, 0.8533], ["O", 0.1928, 0.4612, 0.9504], ["O", 0.5654, 0.7255, 0.714], ["O", 0.6098, 0.6694, 0.4388], ["O", 0.0057, 0.9197, 0.6439], ["Y", 0.6913, 0.1645, 0.5917], ["O", 0.1524, 0.9344, 0.5485], ["Y", 0.6792, 0.8511, 0.75], ["Y", 0.2803, 0.8275, 0.7595], ["Y", 0.9957, 0.5358, 0.9231], ["O", 0.1289, 0.6424, 0.8837], ["O", 0.4498, 0.558, 0.4783], ["N", 0.892, 0.8833, 0.9777], ["Y", 0.5253, 0.1406, 0.5005], ["O", 0.2594, 0.7109, 0.7037], ["Y", 0.2544, 0.4991, 0.8783], ["Sr", 0.3483, 0.003, 0.5797], ["O", 0.8314, 0.1786, 0.881], ["Sr", 0.1968, 0.492, 0.7212], ["O", 0.0114, 0.5655, 0.7539], ["O", 0.5303, 0.5891, 0.6333], ["Sr", 0.7138, 0.045, 0.8369], ["N", 0.6509, 0.9949, 0.6309], ["O", 0.2078, 0.9539, 0.8069], ["O", 0.3729, 0.6439, 0.9061], ["Y", 0.8528, 0.3822, 0.6349], ["O", 0.3461, 0.8936, 0.8869], ["N", 0.7445, 0.0521, 0.9532], ["Y", 0.2864, 0.0569, 0.8554], ["O", 0.8119, 0.7985, 0.6991], ["O", 0.5303, 0.8205, 0.9528], ["O", 0.493, 0.2818, 0.544], ["Sr", 0.8316, 0.4533, 0.7492], ["Y", 0.2988, 0.2886, 0.541], ["O", 0.3844, 0.3801, 0.981], ["O", 0.5388, 0.0565, 0.8797], ["Y", 0.893, 0.3601, 0.5225], ["Y", 0.6898, 0.6564, 0.6666], ["O", 0.8461, 0.176, 0.6389], ["Y", 0.7945, 0.0062, 0.502], ["O", 0.6188, 0.0342, 0.544], ["N", 0.6339, 0.6523, 0.8746], ["O", 0.2747, 0.3146, 0.4696], ["Y", 0.5351, 0.5412, 0.916], ["O", 0.1397, 0.1212, 0.4403], ["O", 0.6279, 0.8582, 0.8178], ["O", 0.693, 0.1817, 0.465], ["O", 0.3693, 0.876, 0.6412], ["O", 0.8273, 0.8834, 0.5498], ["Y", 0.3996, 0.3812, 0.8001], ["Y", 0.4918, 0.0083, 0.6773], ["Y", 0.7992, 0.75, 0.8331], ["Y", 0.4609, 0.005, 0.9366], ["N", 0.957, 0.2525, 0.9504], ["O", 0.33, 0.1591, 0.914], ["O", 0.7459, 0.6421, 0.7791], ["O", 0.419, 0.462, 0.7382], ["Y", 0.2352, 0.7652, 0.9228], ["Sr", 0.5821, 0.495, 0.5595], ["O", 0.1897, 0.7478, 0.4752], ["Y", 0.1555, 0.2419, 0.9275], ["N", 0.2181, 0.1963, 0.5931]]}, "definitions": "The barrier for holes is the channel's valence edge less the insulator's, and that for electrons is the insulator's conduction edge less the channel's. By our own rule, the glass's valence edge passes over one filled level for every 20 anions, which in oxides usually puts it 0.2 to 0.7 eV under the highest, and with nitrogen can put it further. Its conduction edge passes over up to as many empty levels that are spread over fewer than ten atoms.", "run_times": ["r²SCAN and HSE06 on the channel's crystal in our DFT code (8 atoms): 227 s on 16 vCPUs (AMD EPYC).", "melt, quench and vibrations of the glass with PET-MAD, 6 runs (105 atoms): 1,587 to 2,153 s each on 4 vCPUs (AMD EPYC).", "r²SCAN relaxation of the glass in our DFT code, 6 runs (105 atoms): 114 to 481 s each on 16 vCPUs (AMD EPYC, Intel Xeon).", "levels of the glass in our DFT code, once with HSE06 and twice with dielectric-dependent PBE0, 6 runs (105 atoms): 226 to 676 s each on 16 vCPUs (AMD EPYC, Intel Xeon).", "melt and quench of the insulator on the channel with PET-MAD, 10 runs (220 atoms): 1,095 to 3,314 s each on 16 vCPUs (AMD EPYC).", "r²SCAN relaxation of the stack in our DFT code, 10 runs (220 atoms): 215 to 491 s each on 16 vCPUs (AMD EPYC, Intel Xeon)."]}